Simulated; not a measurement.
{"formula": "Rb3CdH5", "space_group": "I4/mcm", "property": "Bader charges", "method": {"name": "r²SCAN, with Bader's analysis of the density", "program": "our DFT code", "known_error": "In our tests on over 100 crystals, our DFT code's and VASP's mean charges of an element differed by 0.01 e in the median, and by about 0.3 e at most, in perchlorates, where our DFT code's match a calculation with all the electrons."}, "notes": ["Sites are numbered by element in the order of the structure's list, and are given only where an element's atoms differ by 0.05 e or more.", "A Bader charge is not an oxidation state: in a salt it's usually smaller, and in an alloy it also counts how the atoms share the space.", "Our own script averages the atoms' charges, and gives any maximum of the density on a bond between two like atoms of a non-metal or metalloid to those atoms.", "The remaining notes are on the crystal's structure and ground state.", "The gap in r²SCAN is typically 20 to 30% too narrow, by our tests."], "structure": {"cell": {"a": 7.958, "c": 12.14}, "sites": [["Rb", "4a", 0, 0, 0.25], ["Rb", "8h", 0.1797, 0.6797, 0], ["Cd", "4b", 0, 0.5, 0.25], ["H", "4c", 0, 0, 0], ["H", "16l", 0.1295, 0.6295, 0.3409]], "relaxed_in": "r²SCAN", "starting_structure": "a calculated one from the Alexandria database"}, "values": {"mean_charges_e": {"Rb": 0.8, "Cd": 0.49, "H": -0.58}, "charges_of_unlike_sites_e": {"H1": -0.77, "H2": -0.53}, "mean_basin_volumes_Å3": {"Rb": 29.8, "Cd": 25.2, "H": 15.5}}, "ground_state": {"method": "r²SCAN", "program": "our DFT code", "energy_above_hull_meV_per_atom": 0, "magnetic_order": "none"}, "run_times": {"this_property": ["Our DFT code, r²SCAN single point with Bader charges (18 atoms, 5×5×5 k-mesh): 24 s on 4 vCPUs (Intel Xeon)."]}}